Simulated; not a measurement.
{"formula": "RbNa2AuO2", "space_group": "Pnnm", "property": "relaxed structure and formation energy", "method": {"name": "r²SCAN", "program": "dft", "known_error": "On oxides and halides in our tests, it missed measured formation enthalpies by 0.07 eV per atom and volumes by 1% on average. Its competing phases and elements may have used any of our builds. Put on one zero, their energies agreed within 0.13 meV per atom in nine of ten, but about one magnetic run in fifty ended in another state."}, "notes": ["A learned potential took the relaxation's first steps, and DFT finished it. No distortion of lower symmetry was looked for, except any that an order of spins or orbitals brings, so the crystal may be unstable against one.", "The values with spin–orbit coupling rest on a further run, with no atom moved. All the others leave it out.", "The hull is built from a list of measured and predicted phases of these elements, in the same method. Most of those were relaxed by a learned potential and then loosely by DFT, which in a few left the potential's cell as it was.", "In our tests the cohesive energies of 22 transition metals missed by 0.4 eV per atom on average, and a compound carries its elements' errors in proportion.", "The formation energy is relative to bcc Rb, bcc Na, fcc Au and O₂ molecules.", "Our list of phases has no other structure of this formula, so none was compared.", "In our tests on compounds of Rh, Ir, Pd, Pt or Au with oxygen or a halogen, the gap in r²SCAN was typically 30 to 50% narrower than HSE06's, which may itself be too wide.", "With spin–orbit coupling a gap in r²SCAN is usually too narrow, so it needn't be nearer the real one than the gap without."], "structure": {"cell": {"a": 5.631, "b": 9.89, "c": 4.046}, "sites": [["Rb", "2a", 0, 0, 0], ["Na", "4g", 0.4334, 0.2267, 0], ["Au", "2c", 0, 0.5, 0], ["O", "4g", 0.2249, 0.658, 0]], "relaxed_in": "r²SCAN", "before_relaxation": {"source": "a measured one from the Crystallography Open Database", "space_group": "Pnnm", "cell": {"a": 5.59, "b": 9.928, "c": 4.086}, "sites": [["Rb", "2a", 0, 0, 0], ["Na", "4g", 0.4211, 0.23, 0], ["Au", "2c", 0, 0.5, 0], ["O", "4g", 0.2255, 0.6563, 0]]}}, "values": {"formation_energy_eV_per_atom": -1.191, "energy_above_hull_meV_per_atom": 0, "cohesive_energy_eV_per_atom": 3.19, "band_gap_eV": 2.59, "gap_is_direct": false, "least_direct_gap_eV": 2.61, "density_g_per_cm3": 5.31, "volume_Å3_per_atom": 18.78, "magnetic_order": "none", "formation_energy_with_spin_orbit_eV_per_atom": -1.19, "band_gap_with_spin_orbit_eV": 2.36, "least_direct_gap_with_spin_orbit_eV": 2.38, "dimensions_of_bonding": 3, "is_polar": false, "nearest_neighbours_Å": {"Au–O": 2.01, "Na–O": 2.24, "Rb–O": 2.99}, "neighbours": {"Rb": "6 O (4 at 2.99 and 2 at 3.61 Å), 6 Na (2 at 3.31 and 4 at 3.40 Å) and 4 Au at 3.47 Å", "Na": "3 O (1 at 2.24 and 2 at 2.31 Å) [NaO₃ trigonal plane]", "Au": "2 O at 2.01 Å (180° apart)", "O": "1 Au at 2.01 Å, 3 Na (1 at 2.24 and 2 at 2.31 Å) and 3 Rb (2 at 2.99 and 1 at 3.61 Å)"}, "shortest_distances_of_other_pairs_Å": {"Na–Au": 3.04, "Na–Na": 3.5}, "lowest_mixture_of_other_formulas": [{"formula": "Na3AuO2", "space_group": "P4_2/mnm", "share_of_atoms": 0.667, "formation_energy_eV_per_atom": -1.201, "structure_is_from": "the Materials Project"}, {"formula": "Rb3AuO2", "space_group": "P2_1/c", "share_of_atoms": 0.333, "formation_energy_eV_per_atom": -1.119, "structure_is_by_analogy": true}], "energy_above_that_mixture_meV_per_atom": -17}, "measured": ["Measured at an unlisted temperature: a = 5.590 Å, b = 9.928 Å and c = 4.086 Å (Mudring and Jansen, Zeitschrift für anorganische und allgemeine Chemie, 2001; COD 1510249). The relaxed volume is 0.6% smaller. In the measured cell, the relaxed fractional coordinates put every atom within 0.08 Å of its measured place.", "Measured: volume 18.90 Å³/atom (diffraction)."], "notes_on_the_results": {"notes": ["Through its 3 O, Na shares corners with 6 Na (Na–O–Na 100 to 122°). That count leaves out Rb and Au.", "The relaxed crystal is itself among the listed phases, one from the Materials Project, and the Materials Project or the COD lists a sample in its space group.", "No moments survive from a start with parallel spins.", "The band gap is indirect, from the zone-boundary point k = (0, 0.5, 0.5) to a point near k = (0, 0, 0.47). The least direct gap lies at a point near k = (0, 0, 0.46). Here k is in the reciprocal axes of the conventional cell."]}, "run_times": {"relaxation_and_ground_state": ["r²SCAN single point, 3 runs (12 atoms): from 6 s (30 k-points) to 14 s (168 k-points) on 4 vCPUs (AMD EPYC), summing to 31 s.", "r²SCAN relaxation (12 atoms, 40 k-points, 5 steps): 10 s on 4 vCPUs (AMD EPYC).", "r²SCAN single point with band energies (12 atoms, 40 k-points, bands at 86 k-points): 10 s on 16 vCPUs (AMD EPYC).", "r²SCAN single point with band energies, 2 runs (12 atoms, 40 k-points): 10 s (bands at 13 k-points) and 13 s (bands at 32 k-points) on 4 vCPUs (AMD EPYC).", "r²SCAN+SOC single point with band energies, 2 runs (12 atoms, 30 k-points): 10 s (bands at 16 k-points) and 10 s (with a search for the band edges over many further k-points) on 16 vCPUs (AMD EPYC).", "Together these used 12 vCPU-minutes."]}}